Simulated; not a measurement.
{"material": "amorphous Al₇₆Zr₁₈Si₆ oxide", "nominal_atomic_percent": {"Al": 29.01, "O": 61.83, "Si": 2.29, "Zr": 6.87}, "how_its_cells_were_made": "The learned potential PET-MAD-S 1.6 cooled 6 melts of about 99 atoms (starting temperature 2900 to 3300 K) at 65 to 73 K/ps, with its pressure corrected to DFT's, to 45% of their starting temperature, and then to 300 K in a few ps. VASP, in r²SCAN+rVV10 without spin, then relaxed each glass's atoms and volume at 0 K. Springs kept the hot anions from pairing. So fast a quench leaves more disorder than a real glass has, and the composition may really crystallise or unmix.", "cells": 6, "density": {"method": "The volume that VASP's r²SCAN+rVV10 gave after the learned potential's quench.", "known_error": "It was 4% from the measured density (root mean square) in 45 oxide glasses and dense films.", "g_per_cm3": 3.62}, "thermal_conductivity": {"method": "Calculated by the harmonic theory of Allen and Feldman, in r²SCAN+rVV10 without spin, by our plane-wave PAW DFT code. That relaxed each cell's atoms again at its volume, to 0.003 eV/Å, and found its force constants by perturbation theory, at 500 eV and Γ. They were interpolated to 4×4×4 wavevectors, with the long-ranged forces of the Born charges. A mode's diffusivity sums its couplings to the others by the heat flux, and we gave that sum's delta function a Gaussian's standard deviation of 1.4 to 1.5 meV, which is four spacings of the lower half of the modes. The modes have Bose–Einstein statistics, and the structure is frozen at every temperature. Anharmonicity, the long free paths of sound waves, any electrons' heat and a film's interfaces are left out.", "known_error": "It usually reads low, and it failed its check on films. For about 55 bulk oxide glasses at room temperature, it gave a median 0.8 of the measured value, and 0.65 to 1.1 for eight in ten. About a quarter of those were measured as diffusivities, which we multiplied by our own heat capacities. For 19 oxide and nitride films the median was 0.8 too, but that range was 0.5 to 1.6, and it predicted the changes between one laboratory's films no better than assuming none. In–Zn and In–Ga–Zn oxides read 0.45 to 0.75, and no oxide of Hf or Zr could be checked. Other temperatures are nearly unchecked, and the cold values can be much lower still, as Si₃N₄'s was at 100 K.", "numerical_tests": "In tests on three to fourteen oxide cells each, other k-points, a higher cutoff or HSE06 moved the value at 300 K by under 2%. Twice the atoms moved Al₂O₃'s by 2%, and SiO₂'s by −1 ± 8%. VASP's force constants, with our own sum, agreed within 3% in two cells.", "cautions": ["Some of these results are doubtful; see the notes after them."], "at_300_k_w_per_m_k": 1.26, "its_standard_error_over_the_cells": 0.02, "by_cell_at_300_k_w_per_m_k": {"1": 1.37, "2": 1.21, "3": 1.26, "4": 1.26, "5": 1.22, "6": 1.23}, "thermal_diffusivity_at_300_k_mm2_per_s": 0.52, "by_temperature_w_per_m_k": {"100 K": 0.501, "150 K": 0.776, "200 K": 0.987, "250 K": 1.14, "300 K": 1.26, "400 K": 1.41, "500 K": 1.49, "600 K": 1.54}, "notes_on_the_results": {"cautions": ["In cell 5, halving or doubling the Gaussian changes the value at 100 K by 10%."]}}, "minimum_thermal_conductivity": {"method": "Cahill and Pohl's formula, for comparison, with the speeds of sound from Voigt's averages of VASP's r²SCAN+rVV10 elastic constants. For those a learned potential proposed how the ions follow a strain.", "known_error": "For about 75 oxides and nitrides, the value at 300 K was a median 1.0 times the measured one, and 0.7 to 1.6 for eight in ten. Such cells' Young's moduli average about a fifth under the measured ones, so the speeds are probably a tenth low.", "longitudinal_and_transverse_speeds_km_per_s": [7.4, 3.98], "at_300_k_w_per_m_k": 1.3, "at_high_temperature_w_per_m_k": 1.7}, "thermodynamics": {"method": "Our harmonic sums over the same r²SCAN+rVV10 modes of our DFT code, at constant volume.", "known_error": "They weren't checked against measurements. They leave out anharmonicity, expansion, the glass transition and the configurational entropy.", "heat_capacity_j_per_g_k": {"100 K": 0.205, "150 K": 0.352, "200 K": 0.481, "250 K": 0.586, "300 K": 0.668, "400 K": 0.781, "500 K": 0.849, "600 K": 0.892}, "vibrational_entropy_at_300_k_j_per_k_and_mole_of_atoms": 14.1, "zero_point_energy_mev_per_atom": 87.6}, "vibrations": {"method": "Our sums over the same harmonic r²SCAN+rVV10 modes and Allen–Feldman diffusivities of our DFT code, with the cells pooled. A participation ratio is 1 where all atoms share a mode's energy equally.", "known_error": "They weren't checked against measurements. In four cells of various glasses, VASP's wavenumbers agreed within about 5 cm⁻¹ (root mean square). So small a cell describes the lowest band poorly, and overstates a localised mode's participation ratio.", "columns": ["per cent of the modes", "their mean diffusivity in mm²/s", "per cent of the conductivity at 300 K", "their mean participation ratio at Γ", "per cent of the infrared intensity at Γ, by the Born charges of every cell"], "by_wavenumber_per_cm": {"0 to 100": [3.0, 1.137, 9.9, 0.23, 0.5], "100 to 200": [11.9, 0.659, 21.8, 0.39, 2.4], "200 to 300": [15.1, 0.581, 22.8, 0.48, 5.9], "300 to 400": [14.3, 0.521, 17.3, 0.49, 11.2], "400 to 500": [12.9, 0.459, 11.9, 0.45, 13.3], "500 to 600": [11.8, 0.376, 7.5, 0.41, 18.1], "600 to 700": [10.4, 0.305, 4.4, 0.35, 16.6], "700 to 800": [8.2, 0.263, 2.4, 0.26, 14.6], "800 to 900": [7.2, 0.242, 1.5, 0.19, 10.5], "900 to 1000": [3.9, 0.213, 0.6, 0.1, 4.4], "1000 to 1100": [1.1, 0.116, 0.1, 0.03, 2.3], "1100 to 1200": [0.2, 0.048, 0.0, 0.02, 0.3]}}, "dielectric_response": {"method": "Perturbation theory in r²SCAN+rVV10 by our DFT code, on a shifted 2×2×2 mesh, with the ions' part from the harmonic modes at Γ. One soft mode can dominate that part in a cell, so these are medians over every cell.", "known_error": "These weren't themselves checked against measurements. In 356 oxide cells both constants were a median 2% above those of a method in VASP, whose static constant erred by about 25% against measured oxides. That one was 1.6 to 1.8 times too high for five of nine films with much La or Zr, and only 0.4 to 0.6 of the four highest measured constants, those of Nb₂O₅, SrTa₂O₆, LaLuO₃ and a bismuth borate.", "electronic_dielectric_constant": 3.12, "static_dielectric_constant": 10.0, "mean_born_charges_e": {"Al": 2.84, "O": -1.96, "Si": 3.37, "Zr": 4.58}}, "run_times": ["r²SCAN+rVV10 relaxation, perturbation theory with a field and Allen–Feldman sums in our DFT code, 6 runs (97 to 102 atoms): 309 to 424 s each on 16 vCPUs (AMD EPYC)."]}